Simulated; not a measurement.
{"formula": "Li6Pb2O7", "space_group": "P-1", "property": "Bader charges", "method": {"name": "r²SCAN, with Bader's analysis of the density", "program": "our DFT code", "known_error": "In our tests on over 100 crystals, our DFT code's and VASP's mean charges of an element differed by 0.01 e in the median, and by about 0.3 e at most, in perchlorates, where our DFT code's match a calculation with all the electrons."}, "notes": ["Sites are numbered by element in the order of the structure's list, and are given only where an element's atoms differ by 0.05 e or more.", "A Bader charge is not an oxidation state: in a salt it's usually smaller, and in an alloy it also counts how the atoms share the space.", "Our own script averages the atoms' charges, and gives any maximum of the density on a bond between two like atoms of a non-metal or metalloid to those atoms.", "The values leave out spin–orbit coupling.", "The remaining notes are on the crystal's structure and ground state.", "The gap in r²SCAN is typically 20 to 30% too narrow, by our tests."], "values": {"mean_charges_e": {"Li": 0.9, "Pb": 2.06, "O": -1.36}, "charges_of_unlike_sites_e": {"O1": -1.36, "O2": -1.4, "O3": -1.36, "O4": -1.31}, "mean_basin_volumes_Å3": {"Li": 3.2, "Pb": 13.9, "O": 17.3}}, "structure": {"cell": {"a": 5.569, "b": 5.499, "c": 6.112, "alpha": 67.2, "beta": 85.45, "gamma": 81.47}, "sites": [["Li", "2i", 0.123, 0.3756, 0.6782], ["Li", "2i", 0.138, 0.2499, 0.1641], ["Li", "2i", 0.4829, 0.7627, 0.5786], ["Pb", "2i", 0.3492, 0.7466, 0.0694], ["O", "1a", 0, 0, 0], ["O", "2i", 0.2078, 0.4482, 0.3572], ["O", "2i", 0.2874, 0.5254, 0.8519], ["O", "2i", 0.4616, -0.0084, 0.2438]], "relaxed_in": "r²SCAN", "starting_structure": "a calculated one from the Open Quantum Materials Database"}, "ground_state": {"method": "r²SCAN", "program": "our DFT code", "energy_above_hull_meV_per_atom": 16, "magnetic_order": "none"}, "run_times": {"this_property": ["Our DFT code, r²SCAN single point with Bader charges (15 atoms, 240 k-points): 14 s on 16 vCPUs (Intel Xeon)."]}}